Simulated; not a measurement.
{"formula": "RhCl4F6", "space_group": "P2_1/c", "property": "relaxed structure and formation energy", "method": {"name": "r²SCAN+rVV10", "program": "dft", "known_error": "On crystals of molecules or chains in our tests, it missed measured formation enthalpies by 0.07 eV per atom and volumes by 3% on average; but in 131 F-rich crystals, r²SCAN+rVV10, mostly without a U, made every volume smaller than the measured one, by 6% on average. Its competing phases and elements may have used any of our builds. Put on one zero, their energies agreed within 0.13 meV per atom in nine of ten, but about one magnetic run in fifty ended in another state."}, "notes": ["The hull is built from a list of measured and predicted phases of these elements, in the same method. Most of those were relaxed by a learned potential and then loosely by DFT, which in a few left the potential's cell as it was.", "In our tests the cohesive energies of 22 transition metals missed by 0.4 eV per atom on average, and a compound carries its elements' errors in proportion.", "The cohesive energy is relative to free atoms, and not to free molecules.", "A label such as Cl1 counts that element's sites, in the structure's order.", "The formation energy is relative to fcc Rh, Cl₂ molecules and F₂ molecules.", "Our list of phases has no other structure of this formula, so none was compared.", "Its gap is called direct or indirect in the zone of the magnetic cell, which is twice as large as the crystal's primitive cell and folds its bands.", "Without a U, the gap in r²SCAN+rVV10 of a compound with moments on an open d shell can be several times too narrow.", "The calculation leaves out spin–orbit coupling, which is strong on Rh, and can change or remove the moments, and with them the order and any gap.", "r²SCAN+rVV10 can choose the wrong magnetic order, or give one to a crystal that really has none."], "values": {"formation_energy_eV_per_atom": -1.047, "energy_above_hull_meV_per_atom": 0, "cohesive_energy_eV_per_atom": 2.54, "band_gap_eV": 0.23, "gap_is_direct": true, "least_direct_gap_eV": 0.23, "density_g_per_cm3": 3.24, "volume_Å3_per_atom": 16.71, "magnetic_order": "antiferromagnetic", "kind_of_order_is_decided_in_this_method": true, "net_moment_μB_per_formula_unit": 0.0, "dimensions_of_bonding": 0, "is_polar": false, "nearest_neighbours_Å": {"Rh–F": 1.83, "Cl–Cl": 1.96}, "neighbours": {"Rh": "6 F (2 at 1.83 and 4 at 1.89 Å) [RhF₆ octahedron]", "Cl1": "1 Cl at 1.96 Å", "Cl2": "1 Cl at 1.96 Å", "F1": "1 Rh at 1.89 Å", "F2": "1 Rh at 1.89 Å", "F3": "1 Rh at 1.83 Å"}, "lowest_mixture_of_other_formulas": [{"formula": "RhClF8", "space_group": "P-1", "share_of_atoms": 0.455, "formation_energy_eV_per_atom": -1.246, "structure_is_by_analogy": true}, {"formula": "Cl2", "space_group": "Cmce", "share_of_atoms": 0.318, "formation_energy_eV_per_atom": -0.207, "structure_is_from": "the Materials Project"}, {"formula": "RhF4", "space_group": "Fdd2", "share_of_atoms": 0.227, "formation_energy_eV_per_atom": -1.666, "structure_is_by_analogy": true}], "energy_above_that_mixture_meV_per_atom": -36}, "structure": {"cell": {"a": 4.941, "b": 10.268, "c": 7.254, "beta": 87.49}, "sites": [["Rh", "2a", 0, 0, 0], ["Cl", "4e", 0.2495, 0.1276, 0.4513], ["Cl", "4e", 0.4616, 0.6451, 0.8741], ["F", "4e", 0.1143, 0.6444, 0.638], ["F", "4e", 0.1412, 0.5786, 0.2807], ["F", "4e", 0.3179, 0.0865, 0.0329]], "relaxed_in": "r²SCAN+rVV10", "before_relaxation": {"source": "a guess, made by putting other elements into another crystal's structure, and relaxing or resizing it with learned potentials", "space_group": "P2_1/c", "cell": {"a": 5.187, "b": 10.795, "c": 7.267, "beta": 90.65}, "sites": [["Rh", "2a", 0, 0, 0], ["Cl", "4e", 0.2322, 0.1348, 0.4709], ["Cl", "4e", 0.4749, 0.6442, 0.8576], ["F", "4e", 0.1174, 0.6397, 0.6343], ["F", "4e", 0.1224, 0.5705, 0.282], ["F", "4e", 0.3097, 0.0795, 0.0416]]}}, "notes_on_the_results": {"notes": ["DFT reaches this structure both by itself and after a learned potential has taken the relaxation's first steps. No distortion of lower symmetry was looked for, except any that an order of spins or orbitals brings, so the crystal may be unstable against one.", "The strongest bonds, judged by their lengths, form separate RhF₆ and Cl₂ groups, and the shortest contact between those is Cl–F at 2.48 Å."]}, "run_times": {"relaxation_and_ground_state": ["The learned potential PET-MAD, first guess at the structure, which DFT may not use (22 atoms): 12 s on 4 vCPUs (AMD EPYC).", "r²SCAN+rVV10 single point, 16 runs: from 6 s (22 atoms, 64 k-points, spin-polarised, light settings) to 3.6 min (88 atoms, 16 k-points, spin-polarised, light settings) on 16 vCPUs, summing to 7.7 min.", "r²SCAN+rVV10 relaxation, 8 runs (spin-polarised): from 13 s (22 atoms, 36 k-points, 6 steps) to 6.9 min (44 atoms, 24 k-points, 8 steps) on 16 vCPUs, summing to 13 min.", "r²SCAN+rVV10 single point with band energies, 2 runs (44 atoms, 120 k-points, spin-polarised): 2.5 min (bands at 73 k-points) and 4.1 min (bands at 12 k-points) on 16 vCPUs.", "Together these used 7.2 vCPU-hours."]}}